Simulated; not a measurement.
{"material": "amorphous Si₁₅Ge₆Se₅₄Te₂₅", "nominal_atomic_percent": {"Ge": 6.0, "Se": 54.0, "Si": 15.0, "Te": 25.0}, "how_its_cells_were_made": "A learned potential (a NEP) cooled 6 melts of about 100 atoms (starting temperature 1200 K) at 0.7 K/ps, under 0.3 GPa, and another, PET-MAD, annealed them. VASP, in r²SCAN+rVV10 without spin, then relaxed each glass's atoms and volume at 0 K. The melts were cooled under a load, which was chosen to bring six trial glasses near their measured densities. So fast a quench leaves more disorder than a real glass has, and the composition may really crystallise or unmix.", "cell": "Number 2 of 6. One cell's values scatter about the glass's.", "atoms_in_the_cell": {"Ge": 6, "Se": 54, "Si": 15, "Te": 25}, "structure": {"method": "A learned potential's quench, last relaxed in r²SCAN+rVV10 by our DFT code.", "cubic_cell_side_angstrom": 14.698, "positions_angstrom": {"Ge": [[0.22, 9.53, 7.05], [10.59, 10.4, 10.86], [4.38, 11.24, 13.24], [4.71, 5.4, 12.95], [10.19, 2.98, 9.07], [3.11, 8.94, 5.03]], "Se": [[6.27, 4.23, 14.27], [8.94, 5.37, 3.38], [14.65, 4.12, 12.67], [9.34, 0.96, 10.05], [5.24, 9.78, 4.36], [3.95, 13.47, 13.87], [2.77, 9.84, 12.21], [4.02, 7.11, 6.25], [12.26, 2.59, 7.96], [2.23, 10.63, 6.5], [7.81, 7.61, 6.63], [6.19, 11.67, 11.76], [1.66, 1.31, 10.67], [2.68, 7.37, 9.78], [8.67, 9.14, 10.08], [1.93, 4.36, 8.19], [3.96, 1.57, 7.89], [9.47, 10.83, 6.57], [8.46, 3.67, 7.56], [10.59, 4.46, 10.84], [13.35, 3.61, 1.16], [6.79, 5.56, 4.33], [0.14, 9.71, 9.4], [3.02, 6.49, 14.28], [6.63, 13.5, 8.04], [2.99, 12.92, 9.62], [5.5, 0.8, 11.05], [0.96, 5.39, 3.76], [0.99, 0.87, 14.34], [5.67, 5.68, 8.7], [5.63, 7.37, 12.01], [14.54, 13.85, 8.07], [7.73, 12.48, 4.11], [11.85, 11.62, 9.26], [1.5, 8.74, 3.32], [6.19, 13.21, 2.45], [3.71, 3.94, 11.37], [6.35, 1.21, 5.03], [14.39, 7.28, 0.22], [8.65, 8.9, 13.38], [6.85, 3.69, 9.3], [13.83, 6.1, 9.95], [3.36, 0.65, 2.52], [14.31, 0.36, 3.4], [11.4, 5.85, 13.64], [14.55, 12.79, 11.72], [13.13, 10.67, 5.89], [0.34, 7.21, 6.54], [12.39, 1.05, 13.1], [12.19, 8.83, 11.75], [4.91, 9.73, 0.3], [3.94, 13.39, 5.56], [5.89, 10.07, 8.02], [11.61, 8.08, 8.04]], "Si": [[4.06, 8.32, 13.39], [5.82, 13.82, 12.55], [3.6, 0.42, 9.84], [11.5, 10.28, 7.46], [13.55, 5.34, 14.27], [4.94, 14.49, 3.83], [5.3, 0.11, 6.73], [5.77, 8.59, 6.27], [14.01, 2.39, 14.0], [0.97, 6.38, 8.61], [8.1, 9.51, 7.91], [14.06, 14.23, 13.44], [0.96, 13.93, 10.05], [13.1, 8.26, 9.77], [3.57, 5.28, 9.53]], "Te": [[5.14, 6.22, 2.47], [11.49, 7.95, 0.53], [10.38, 7.22, 4.57], [8.51, 11.46, 14.2], [12.28, 0.12, 8.87], [4.21, 3.62, 2.87], [0.99, 11.22, 0.44], [4.92, 2.18, 0.57], [10.4, 11.21, 1.59], [0.74, 1.65, 5.31], [1.54, 11.34, 3.11], [9.05, 14.27, 7.92], [9.82, 12.63, 12.06], [9.92, 3.47, 0.18], [13.27, 12.57, 0.46], [8.58, 3.84, 12.4], [12.49, 6.85, 2.91], [14.06, 3.94, 5.26], [7.88, 14.66, 13.67], [8.22, 10.25, 2.93], [8.94, 1.3, 1.83], [1.56, 3.85, 1.87], [12.04, 14.45, 4.38], [10.5, 1.98, 4.0], [8.64, 7.54, 0.84]]}}, "density": {"method": "The volume that VASP's r²SCAN+rVV10 gave after the learned potential's quench.", "known_error": "It was about 4% under the measured density in 32 chalcogenide glasses and films.", "g_per_cm3": 4.35}, "thermal_conductivity": {"method": "Calculated by the harmonic theory of Allen and Feldman, in r²SCAN+rVV10 without spin, by our plane-wave PAW DFT code. That relaxed the cell's atoms again at its volume, to 0.003 eV/Å, and found its force constants by perturbation theory, at 300 eV and Γ. They were interpolated to 4×4×4 wavevectors, with the long-ranged forces of the Born charges. A mode's diffusivity sums its couplings to the others by the heat flux, and we gave that sum's delta function a Gaussian's standard deviation of 0.39 meV, which is four spacings of the lower half of the modes. The modes have Bose–Einstein statistics, and the structure is frozen at every temperature. Anharmonicity, the long free paths of sound waves, any electrons' heat and a film's interfaces are left out.", "known_error": "It usually reads low, and it failed its check on changes. For about 35 chalcogenide glasses and films at room temperature, it gave a median of about 0.75 of the measured value, and 0.6 to 1.15 for eight in ten. Most bulk selenides read about 0.7, as did Ge₂Sb₂Te₅, the best-measured film, while one laboratory's films and two Te-rich glasses mostly read high. It followed the changes among bulk Ge–Ga–Se glasses, but among like tellurides it did worse than assuming none. Other temperatures are unchecked, and many such glasses soften or crystallise below 600 K.", "at_300_k_w_per_m_k": 0.132, "along_x_y_and_z_at_300_k_w_per_m_k": [0.166, 0.112, 0.119], "by_temperature_w_per_m_k": {"100 K": 0.121, "150 K": 0.127, "200 K": 0.13, "250 K": 0.131, "300 K": 0.132, "400 K": 0.133, "500 K": 0.134, "600 K": 0.134}}, "dielectric_response": {"method": "Perturbation theory in r²SCAN+rVV10 by our DFT code, on one shifted k-point, with the ions' part from the harmonic modes at Γ. One soft mode can dominate that part in a cell.", "known_error": "These weren't checked against measurements, and defect levels in a quenched cell's gap can inflate them. In 99 chalcogenide cells the electronic constant was a median 6% above that of a method in VASP, and the static one 9%.", "electronic_dielectric_constant": 7.52, "static_dielectric_constant": 11.6, "mean_born_charges_e": {"Ge": 2.41, "Se": -1.19, "Si": 2.4, "Te": 0.55}}, "run_times": ["r²SCAN+rVV10 relaxation, perturbation theory with a field and Allen–Feldman sums in our DFT code (100 atoms): 1,176 s on 16 vCPUs (AMD EPYC)."]}